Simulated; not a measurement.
{"formula": "Sr6Au5Bi", "space_group": "Cmmm", "property": "orbital make-up of the electronic states", "method": {"name": "r²SCAN, with Löwdin's projections of the states", "program": "our DFT code", "known_error": "In our tests on 61 crystals, our DFT code and VASP agreed within 0.05 eV on a centre and 1 point on a share nine times in ten, but another choice of orbitals often changes a share by 10 to 60% of itself, and typically moves a centre by 0.1 eV, or by 0.3 for an early metal's d and 0.7 for a metal's p."}, "notes": ["Our DFT code projects the states on free atoms' orbitals, made orthogonal by Löwdin's method, and our own script averages over energy, so counts and shares are approximate.", "A shell's centre is the mean energy of the middle 80% of its filled states, over all its element's atoms, and its marks are the means around their 10% and 90% points. Its count includes its share of the bonds, so a formally empty shell has one too.", "Energies are from the Fermi level, and states are counted down to −12 eV, or −17 for Bi 6s and Bi 6p. A shell may have gaps between its marks, so its centre is a mean and needn't be a level. Weight in a distant band can pull a mark far out, and the centre too.", "Densities of states are of both spins, and are converged to about 5%, except beside narrow peaks and in dips. Those at the Fermi level are averaged over about 0.1 eV, so beside a steep edge they take in its tail.", "The rest of the states lies in shells that aren't named, such as most elements' outer s, or in no orbital, as between the atoms. Most metals' empty p shells aren't projected on, so their neighbours' counts and shares take in part of that weight.", "The empty d shell of Sr is projected on for the shares, and not for the counts.", "The d shell of Sr is wide enough to take in part of the neighbours' states, so its weight at the Fermi level can be too high.", "These states are calculated without spin–orbit coupling, which would split Au 5d and Bi 6p."], "values": {"filled_shells": {"Au 5d": {"electrons_per_atom": 9.9, "centre_eV": -4.48, "lower_mark_eV": -4.8, "upper_mark_eV": -4.0}, "Bi 6s": {"electrons_per_atom": 1.8, "centre_eV": -10.75, "lower_mark_eV": -10.8, "upper_mark_eV": -9.3}, "Bi 6p": {"electrons_per_atom": 4.8, "centre_eV": -1.97, "lower_mark_eV": -4.0, "upper_mark_eV": -1.0}}, "states_at_the_fermi_level_per_eV_per_atom": 0.55, "mean_states_per_eV_per_atom_in_ranges_from_the_fermi_level": {"−1.5 to 0 eV": 0.31, "−0.3 to 0 eV": 0.55, "0 to 0.3 eV": 0.55, "0 to 1.5 eV": 0.54}, "shares_at_the_fermi_level_percent": {"Sr 4d": 61, "Bi 6p": 4, "Au 5d": 3, "the rest": 32}, "states_at_the_fermi_level_per_eV_per_atom_of_its_element": {"Sr 4d": 0.67, "Au 5d": 0.038, "Bi 6s": 0.025, "Bi 6p": 0.25}}, "structure": {"cell": {"a": 5.441, "b": 16.456, "c": 7.784}, "sites": [["Sr", "4k", 0, 0, 0.2397], ["Sr", "8n", 0, 0.3303, 0.2445], ["Au", "2b", 0.5, 0, 0], ["Au", "4i", 0, 0.1658, 0], ["Au", "4j", 0, 0.171, 0.5], ["Bi", "2c", 0.5, 0, 0.5]], "relaxed_in": "r²SCAN", "starting_structure": "a calculated one from the Alexandria database"}, "ground_state": {"method": "r²SCAN", "program": "our DFT code", "energy_above_hull_meV_per_atom": 74, "magnetic_order": "none"}, "notes_on_the_results": {"notes": ["Within 1.5 eV of the Fermi level the density of states, per eV and atom and averaged over about 0.1 eV, is highest (0.61) at +1.05 eV. Within 1.5 eV of the Fermi level it is lowest (0.11) at −0.85 eV."]}, "run_times": {"this_property": ["Our DFT code, r²SCAN single point with density of states, 2 runs (12 atoms, 245 k-points, 1,521-point k-mesh for the density of states): 41 s to 1.9 min each on 16 vCPUs.", "Of these, the runs added for the analysis of the shells (methods run: r²SCAN) used 31 vCPU-minutes.", "Of these, the runs added for the analysis of the Fermi level (methods run: r²SCAN) used 11 vCPU-minutes.", "A calculation may also rest on runs that weren't added for it."]}}